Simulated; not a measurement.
{"formula": "Y3ZrPd12", "space_group": "P4/mmm", "property": "Bader charges", "method": {"name": "r²SCAN, with Bader's analysis of the density", "program": "our DFT code", "known_error": "In our tests on over 100 crystals, our DFT code's and VASP's mean charges of an element differed by 0.01 e in the median, and by about 0.3 e at most, in perchlorates, where our DFT code's match a calculation with all the electrons."}, "notes": ["Sites are numbered by element in the order of the structure's list, and are given only where an element's atoms differ by 0.05 e or more.", "A Bader charge is not an oxidation state: in a salt it's usually smaller, and in an alloy it also counts how the atoms share the space.", "Our own script averages the atoms' charges, and gives any maximum of the density on a bond between two like atoms of a non-metal or metalloid to those atoms.", "Electrons between the atoms, as in an electride, count as an atom's unless the density has a maximum there."], "structure": {"cell": {"a": 4.068, "c": 16.294}, "sites": [["Y", "1a", 0, 0, 0], ["Y", "2g", 0, 0, 0.2517], ["Zr", "1b", 0, 0, 0.5], ["Pd", "1c", 0.5, 0.5, 0], ["Pd", "1d", 0.5, 0.5, 0.5], ["Pd", "2h", 0.5, 0.5, 0.2542], ["Pd", "4i", 0, 0.5, 0.1269], ["Pd", "4i", 0, 0.5, 0.3817]], "relaxed_in": "r²SCAN", "starting_structure": "a calculated one from the Alexandria database"}, "values": {"mean_charges_e": {"Y": 1.73, "Zr": 1.82, "Pd": -0.58}, "charges_of_unlike_sites_e": {"Pd1": -0.59, "Pd2": -0.53, "Pd3": -0.61, "Pd4": -0.58, "Pd5": -0.59}, "mean_basin_volumes_Å3": {"Y": 13.2, "Zr": 12.5, "Pd": 18.1}}, "ground_state": {"method": "r²SCAN", "program": "our DFT code", "energy_above_hull_meV_per_atom": 1, "magnetic_order": "none"}, "run_times": {"this_property": ["Our DFT code, r²SCAN single point with Bader charges (16 atoms, 768 k-points): 25 s on 16 vCPUs (AMD EPYC)."]}}